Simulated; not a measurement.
{"series": "Te on P's site in different crystals", "what_changes": "the host, in order of its band gap", "about": "These values are gathered from the members' own records, and the series may have further members that aren't given here. A pair of members is compared in the methods that have both. The methods disagree on it if two put it in opposite orders, each by more than any stated margin, and it's otherwise too close to tell if one is within that margin. Signs are counted likewise. A percentage is null where the mean size is within the margin. Agreement between methods doesn't show that they're right.", "quantities": [{"quantity": "the donor level, at which it stops being positive, in eV below the conduction-band bottom", "methods_and_checks": ["Each member is one guest atom in a supercell at one k-point, corrected for the cell's size, and usually by a larger cell in r²SCAN, which in narrow gaps has four. With VASP its structures were searched for in PBEsol and relaxed in r²SCAN, with rVV10 where that is named. The hybrids HSE06 and DD-RSH-CAM, in our DFT code, start mainly from those and from each other's, and r²SCAN's levels are set against HSE06's band edges, so the three aren't independent. Spin–orbit coupling is left out. Where an element has several sites, members may be on different ones. A value that isn't settled is left out, and the members' own records have further doubts. On 104 measured levels r²SCAN was 14% of the gap off on average, which passed our mark. It missed on 3d metals on a site and in Ge. On 105 measured levels HSE06 was 13% of the gap off on average, which passed our mark. It missed on 3d metals on a site, on interstitials and in Ge. On 98 measured levels DD-RSH-CAM was 16% of the gap off on average, which passed our mark. It missed on 3d metals on a site, on interstitials, in Ge, on single acceptors, on interstitial hydrogen and on 3d metals. The tests of the method as it's run here weren't blind: the calculation, and our rules for which values count, were refined after results on those cases had been seen, though nothing was fitted to them. In earlier blind tests against measurement, all three passed our mark on hydrogen and missed it on single donors, and r²SCAN passed it on 3d metals and missed it on single acceptors. A level in the gap is never negative, so the tally of signs says nothing here."], "members": [{"member": "In4AsP3 (P-43m)", "note": "A hydrogen-like model gives it in each method.", "r²SCAN+rVV10": 0.01, "HSE06": 0.0, "DD-RSH-CAM": 0.0}, {"member": "InP (F-43m)", "note": "A hydrogen-like model gives it in each method.", "r²SCAN+rVV10": 0.01, "HSE06": 0.0, "DD-RSH-CAM": 0.0}, {"member": "BP (F-43m)", "note": "A hydrogen-like model gives it in each method.", "r²SCAN": 0.06, "HSE06": 0.06, "DD-RSH-CAM": 0.06}, {"member": "GaP (F-43m)", "note": "A hydrogen-like model gives it in each method.", "r²SCAN": 0.03, "HSE06": 0.03, "DD-RSH-CAM": 0.03}, {"member": "Ga3AlP4 (P-43m)", "note": "A hydrogen-like model gives it in each method.", "r²SCAN": 0.04, "HSE06": 0.04, "DD-RSH-CAM": 0.04}, {"member": "InAlP2 (P-4m2)", "note": "A hydrogen-like model gives it in each method.", "r²SCAN": 0.05, "HSE06": 0.05, "DD-RSH-CAM": 0.05}, {"member": "AlP (F-43m)", "note": "A hydrogen-like model gives it in each method.", "r²SCAN": 0.05, "HSE06": 0.05, "DD-RSH-CAM": 0.05}, {"member": "GaAl3P4 (P-43m)", "note": "A hydrogen-like model gives it in each method.", "r²SCAN": 0.15, "HSE06": 0.15, "DD-RSH-CAM": 0.15}], "agreement": {"margin": 0.05, "all methods": {"on_each_member's_sign": {"agree": 2, "disagree": 0, "too_close_to_tell": 6}, "on_each_pair's_order": {"agree": 9, "disagree": 0, "too_close_to_tell": 19}}, "DD-RSH-CAM against HSE06": {"on_each_member's_sign": {"agree": 2, "disagree": 0, "too_close_to_tell": 6}, "on_each_pair's_order": {"agree": 9, "disagree": 0, "too_close_to_tell": 19}, "mean_difference": 0.0, "mean_absolute_difference_as_percent_of_the_mean_size": null, "mean_absolute_difference_in_changes_between_members_as_percent_of_their_mean_size": 0.0}, "r²SCAN against HSE06": {"on_each_member's_sign": {"agree": 2, "disagree": 0, "too_close_to_tell": 4}, "on_each_pair's_order": {"agree": 5, "disagree": 0, "too_close_to_tell": 10}, "mean_difference": 0.0, "mean_absolute_difference_as_percent_of_the_mean_size": 0.0, "mean_absolute_difference_in_changes_between_members_as_percent_of_their_mean_size": null}, "r²SCAN+rVV10 against HSE06": {"on_each_member's_sign": {"agree": 0, "disagree": 0, "too_close_to_tell": 2}, "on_each_pair's_order": {"agree": 0, "disagree": 0, "too_close_to_tell": 1}, "mean_difference": 0.01, "mean_absolute_difference_as_percent_of_the_mean_size": null, "mean_absolute_difference_in_changes_between_members_as_percent_of_their_mean_size": null}}}, {"quantity": "formation energy from the elements at 0 K, with the Fermi level in mid-gap, in eV", "methods_and_checks": ["The guest comes from its element at 0 K, and any atom that it replaces returns to its own, so no compound limits their chemical potentials. The Fermi level is in the middle of HSE06's gap, and each method has its own lowest charge there. The elements have r²SCAN's structures and magnetic orders in each method, but for weak moments and moves worth under 0.05 eV, and any change that r²SCAN found in a larger supercell is added in each. Unless it's noted otherwise, the r²SCAN and rev-vdW-DF2 values are VASP's, shifted by our DFT code's difference from it on single points in r²SCAN. The HSE06 value comes from the same code and supercells as its levels, with no dispersion forces. The rev-vdW-DF2 value comes from single points in VASP on r²SCAN's structures and spins, at each charge within 0.5 eV of the lowest in r²SCAN. HSE06's and rev-vdW-DF2's formation energies haven't been checked against measurements."], "members": [{"member": "In4AsP3 (P-43m)", "r²SCAN+rVV10": -0.18, "HSE06": -0.21, "rev-vdW-DF2": 0.0}, {"member": "InP (F-43m)", "r²SCAN+rVV10": -0.05, "HSE06": -0.08, "rev-vdW-DF2": 0.13}, {"member": "BP (F-43m)", "r²SCAN": 3.31, "HSE06": 3.17, "rev-vdW-DF2": 3.36}, {"member": "GaP (F-43m)", "r²SCAN": 1.01, "HSE06": 0.94, "rev-vdW-DF2": 1.11}, {"member": "Ga3AlP4 (P-43m)", "r²SCAN": 0.88, "HSE06": 0.81, "rev-vdW-DF2": 0.98}, {"member": "InAlP2 (P-4m2)", "r²SCAN": 0.54, "HSE06": 0.47, "rev-vdW-DF2": 0.67}, {"member": "AlP (F-43m)", "r²SCAN": 0.6, "HSE06": 0.52, "rev-vdW-DF2": 0.72}, {"member": "GaAl3P4 (P-43m)", "r²SCAN": 0.69, "HSE06": 0.62, "rev-vdW-DF2": 0.8}], "agreement": {"margin": 0.1, "all methods": {"on_each_member's_sign": {"agree": 6, "disagree": 0, "too_close_to_tell": 2}, "on_each_pair's_order": {"agree": 26, "disagree": 0, "too_close_to_tell": 2}}, "rev-vdW-DF2 against HSE06": {"on_each_member's_sign": {"agree": 6, "disagree": 0, "too_close_to_tell": 2}, "on_each_pair's_order": {"agree": 26, "disagree": 0, "too_close_to_tell": 2}, "mean_difference": 0.191, "mean_absolute_difference_as_percent_of_the_mean_size": 22.4, "mean_absolute_difference_in_changes_between_members_as_percent_of_their_mean_size": 1.8}, "r²SCAN against HSE06": {"on_each_member's_sign": {"agree": 6, "disagree": 0}, "on_each_pair's_order": {"agree": 13, "disagree": 0, "too_close_to_tell": 2}, "mean_difference": 0.0833, "mean_absolute_difference_as_percent_of_the_mean_size": 7.7, "mean_absolute_difference_in_changes_between_members_as_percent_of_their_mean_size": 2.5}, "r²SCAN+rVV10 against HSE06": {"on_each_member's_sign": {"agree": 1, "disagree": 0, "too_close_to_tell": 1}, "on_each_pair's_order": {"agree": 1, "disagree": 0}, "mean_difference": 0.03, "mean_absolute_difference_as_percent_of_the_mean_size": 20.7, "mean_absolute_difference_in_changes_between_members_as_percent_of_their_mean_size": 0.0}}}]}